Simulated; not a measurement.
{"formula": "MgAtBr", "space_group": "C2/m", "property": "refractive index and optical absorption", "method": {"name": "r²SCAN with spin–orbit coupling, by independent particles, with the shift that would give HSE06's gap without the coupling, and without excitons, local fields or phonons", "program": "dft", "known_error": "In our tests it missed 15 measured gaps of compounds of Tl, Pb or Bi by 0.4 eV on average, mostly too low, and eight refractive indices were 4% too high."}, "notes": ["Each transition is smeared by 0.1 eV, which limits how well an onset is placed.", "Local fields would lower the index and the absorption most for light polarised perpendicular to its layers. In our tests on four layered semiconductors, that index less the one within the layers was 0.2 to 0.6 too high, so a large birefringence may be half the real one, and a small one many times too small or of the wrong sign.", "The onsets rest on HSE06's gap, which is too narrow in such halides, and leave out excitons, which lower a real edge and so take back part of that error. In our tests on five, that gap lay from 1.5 eV under the measured edge of absorption to 0.3 above it.", "The remaining notes are on the crystal's structure and ground state.", "Nearly all the compounds of At from which the hull is built are copies of like elements' compounds, so a missing competing phase is likelier than usual.", "Spin–orbit coupling, left out unless a result names it, is strong in At. In our r²SCAN tests it raised four astatides' formation energies by 0.2 eV per At atom, lowered KAtF₄'s by as much, and narrowed the astatides' gaps by up to 0.9 eV.", "The gap in r²SCAN+rVV10 is typically 20 to 30% too narrow, by our tests.", "With spin–orbit coupling a gap in r²SCAN+rVV10 is usually too narrow, so it needn't be nearer the real one than the gap without."], "values": {"refractive_index_at_long_wavelengths": 2.08, "electronic_permittivity": 4.34, "refractive_index_at_589_nm": 2.17, "refractive_index_at_589_nm_by_polarisation": {"at 17° from a": 2.13, "at 39° from c": 2.17, "along b": 2.21}, "birefringence_at_long_wavelengths": 0.058, "birefringence_at_589_nm": 0.08, "abbe_number": 15, "onset_of_direct_absorption_at_1_per_μm_eV": 2.98, "onset_above_band_gap_eV": 0.12, "onset_of_direct_absorption_at_10_per_μm_eV": 4.23, "direct_absorption_at_589_nm_per_μm": 0, "efficiency_of_an_ideal_solar_cell_0.5_μm_thick_by_direct_absorption_percent": 4.5}, "structure": {"cell": {"a": 14.638, "b": 4.096, "c": 6.951, "beta": 112.12}, "sites": [["Mg", "4i", 0.2504, 0, 0.2601], ["At", "4i", 0.1156, 0, 0.8123], ["Br", "4i", 0.3547, 0, 0.6687]], "relaxed_in": "r²SCAN+rVV10", "starting_structure": "a guess, made by putting other elements into another crystal's structure, with its cell estimated from like compounds, by learned potentials and a fit to DFT's volumes"}, "ground_state": {"method": "r²SCAN+rVV10", "program": "dft", "energy_above_hull_meV_per_atom": 18, "magnetic_order": "none"}, "notes_on_the_results": {"notes": ["Every transition is moved up by 0.19 eV, which without the coupling would make the least direct gap 3.55 eV, as in HSE06. The coupling narrows r²SCAN's least direct gap by 0.69 eV, to 2.67 eV, which the shift makes 2.85 eV. It narrows r²SCAN's band gap by 0.64 eV, and the same change turns the 3.49 eV in HSE06 into 2.85 eV.", "Some polarisation reaches 1 per μm at 2.94 eV, and at 3.40 eV all of them do, a spread of 0.46 eV. The first polarisation lies along b and the last at 27° from c, 90° apart. In between, the strongest absorption falls back to 1.8 per μm, at 3.20 eV.", "Up to 10 eV, the mean ε₂, smoothed by 0.1 eV, has a peak of 6.6 at 7.8 eV.", "Sunlight (AM1.5G) offers 2.7 mA/cm² above the band gap of 2.85 eV, of which a film 500 nm thick on a mirror, with no reflection at its front, absorbs 1.9. With only the radiative loss of a perfect absorber with that gap, a film's efficiency would be 4.5%.", "Without the coupling, by the same functional and shift, absorption would reach 1 per μm at 3.67 eV, which is 0.18 eV above its band gap of 3.49 eV; the spread between polarisations would be 0.61 eV; the index at 589 nm would be 2.13; the Abbe number would be 20.9; a film's efficiency would be 0.6%."]}, "run_times": {"this_property": ["r²SCAN single point, 2 runs (6 atoms): 4 s (48 k-points) and 9 s (192 k-points) on 4 vCPUs (AMD EPYC).", "r²SCAN single point with band energies, 2 runs (6 atoms, 48 k-points): 5 s (bands at 10 k-points) and 11 s (bands at 86 k-points) on 4 vCPUs (AMD EPYC).", "HSE06 single point with band energies (6 atoms, 36 k-points, bands at 2 k-points): 10 s on 16 vCPUs (AMD EPYC).", "r²SCAN+SOC single point with band energies (6 atoms, 48 k-points, with a search for the band edges over many further k-points): 1.9 min on 16 vCPUs (Intel Xeon).", "r²SCAN+SOC single point with independent-particle optics (6 atoms, 80 k-points, 2,160-point k-mesh for the optics, 68 empty bands): 12 min on 16 vCPUs (AMD EPYC).", "r²SCAN single point with independent-particle optics (6 atoms, 80 k-points, 2,160-point k-mesh for the optics, 34 empty bands): 62 s on 16 vCPUs (AMD EPYC).", "r²SCAN single point with independent-particle optics (6 atoms, 80 k-points, 34 empty bands, k·p interpolation between the k-points): 3.5 min on 4 vCPUs (AMD EPYC).", "Together these used 4.4 vCPU-hours."]}}